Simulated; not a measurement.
{"formula": "Mg6IrGa2", "space_group": "P-62m", "property": "optical response and colour of a metal", "method": {"name": "r²SCAN", "program": "dft", "known_error": "In our tests on 21 metals, its reflectance near 633 nm missed the measured one by 4 percentage points in the median, but by 19 to 28 in copper, TiN and AuAl₂, and in an earlier test by 38 in VN."}, "notes": ["The spectrum is that of independent particles, without local fields or spin–orbit coupling. The free electrons' damping isn't calculated, but taken as 0.1 eV. The transitions between bands are smeared by 0.1 eV, and their lifetimes, which would smooth peaks and dips, are left out.", "A reflectance is a flat surface's at normal incidence, and the colour is that of its mirror reflection in daylight. They and ε are means over polarisations. The film is free-standing and has that mean ε, and the sunlight is AM1.5G. The sphere is far smaller than the wavelength, and a value for a range is a mean over photon energy. The dip is the lowest clear local minimum from 390 to 750 nm, and its place is only rough.", "The lowest plasmon is taken as the first energy at which ε₁ rises through zero with an ε₂ under 2, or under 5 if that zero is sharp. The strongest peak of energy loss can lie far higher. Over 8 eV ε₁ often grazes zero, so the plasmon can be many eV wide, and another zero could have counted. Its energy hasn't been tested against measurement."], "values": {"unscreened_plasma_energy_of_free_electrons_eV": 5.0, "least_unscreened_plasma_energy_over_polarisations_eV": 4.71, "polarisation_of_plasmon_and_onset": "along c", "lowest_plasmon_eV": 12.41, "interband_onset_eV": null, "reflectance_percent": {"450 nm": 62, "550 nm": 69, "633 nm": 70, "650 nm": 70}, "permittivity_at_633_nm": {"ε1": -13, "ε2": 28}, "dip_in_reflectance": {"wavelength_nm": 440, "reflectance_percent": 62}, "interband_ε2": {"0.5 eV": 80, "0.75 eV": 74, "1 eV": 60, "1.25 eV": 31, "1.5 eV": 28, "2 eV": 26, "3 eV": 14, "5 eV": 3.1}, "plasmonic_quality_−ε1/ε2_at_633_nm": 0.46, "colour_CIELAB": {"L*": 86, "a*": 1, "b*": 5, "C*": 5}, "sunlight_absorbed_by_an_opaque_piece_percent": 29, "daylight_through_a_10_nm_film_percent": 19, "width_of_hyperbolic_range_eV": 0.0, "absorption_of_a_small_sphere_in_water_um2_per_um3": {"400 to 700 nm": 14, "700 to 1350 nm": 3.3}, "mean_interband_ε2_from_800_to_2500_nm": 53}, "structure": {"cell": {"a": 7.807, "c": 3.187}, "sites": [["Mg", "3f", 0.3676, 0, 0], ["Mg", "3g", 0.7291, 0, 0.5], ["Ir", "1a", 0, 0, 0], ["Ga", "2d", "1/3", "2/3", 0.5]], "relaxed_in": "r²SCAN", "starting_structure": "a guess, made by putting other elements into a known structure and scaling its cell"}, "ground_state": {"method": "r²SCAN", "program": "dft", "energy_above_hull_meV_per_atom": 36, "magnetic_order": "none"}, "notes_on_the_results": {"notes": ["The free electrons' plasma energy is 5.00 eV (4.7 across c and 5.5 along c). The plasmon is given for light polarised along c, where the crystal conducts best. With the transitions between bands, the lowest plasmon lies at 12.41 eV, where that polarisation's ε₁ rises through zero and ε₂, with the free electrons' part, is 0.54.", "For light polarised along c, the ε₂ of the transitions between bands is already over 1 at 0.3 eV, the lowest energy that is looked at, so no onset is given. A clear window, in which it stays under 1 just above the plasmon, is looked for only where the plasmon lies under 5 eV.", "At 633 nm, depending on the polarisation, it reflects 68% across c and 74% along c, a contrast of 6 points.", "The absorption of a small sphere of it in water has no strong, clear peak between 0.5 and 5 eV, but rises to 124 μm² per μm³ by 5 eV. The sphere's plasmon needs ε₁ near −3.5 and a small ε₂.", "From 1.40 eV to 1.59 eV, ε₁ is negative for one polarisation and positive for another. But to count as hyperbolic it has to be larger in size than ε₂ in both, and no such range is 0.05 eV wide. Within that stretch it comes nearest at 1.48 eV, where ε is 2.2 + 33i across c and −38 + 19i along c."]}, "run_times": {"this_property": ["r²SCAN single point with independent-particle optics (9 atoms, 504 k-points, 107 bands, k·p interpolation between the k-points): 97 s on 4 vCPUs (AMD EPYC)."]}}